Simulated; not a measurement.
{"formula": "LiCr5Se8", "space_group": "Cm", "property": "band gap", "method": {"name": "HSE06, without phonons or spin–orbit coupling", "program": "dft", "known_error": "In our tests on 44 magnetic insulators of 3d metals, HSE06 missed the measured gap, mostly an edge of absorption, by 0.7 eV on average, and was usually too wide."}, "notes": ["The least direct gap is taken within one spin.", "HSE06's band edges were sought on its k-mesh, at points where the ground state's bands lie at or near their edges, and where its own levels pointed to a narrower gap. So a place that symmetry doesn't fix is usually taken from those bands, and is only rough.", "HSE06 can open a false gap in a magnetic chalcogenide, pnictide or intermetallic compound of V, Cr, Fe, Co or Ni that is really a metal, or make a real gap far too wide: in one of our tests three times the measured one.", "Coordinates of k are in the reciprocal axes of the conventional cell.", "The remaining notes are on the crystal's structure and ground state.", "r²SCAN can choose the wrong magnetic order, or give one to a crystal that really has none."], "caution": "The crystal's structure or ground state is in some doubt; see the notes after the results.", "structure": {"cell": {"a": 19.112, "b": 3.648, "c": 9.212, "beta": 105.38}, "sites": [["Li", "2a", 0, 0, 0], ["Cr", "2a", 0.0394, 0, 0.3369], ["Cr", "2a", 0.0847, 0, 0.6882], ["Cr", "2a", 0.3781, 0, 0.3548], ["Cr", "2a", 0.6764, 0, 0.0186], ["Cr", "2a", 0.7226, 0, 0.3786], ["Se", "2a", 0.1408, 0, 0.197], ["Se", "2a", 0.2081, 0, 0.864], ["Se", "2a", 0.2954, 0, 0.5262], ["Se", "2a", 0.465, 0, 0.1817], ["Se", "2a", 0.5508, 0, 0.843], ["Se", "2a", 0.6194, 0, 0.5142], ["Se", "2a", 0.8025, 0, 0.2032], ["Se", "2a", 0.9559, 0, 0.5034]], "relaxed_in": "r²SCAN", "starting_structure": "a calculated one from the Alexandria database"}, "values": {"band_gap_eV": 1.02, "gap_type": "indirect", "valence_top_at": "Γ", "conduction_bottom_at": "near k = (0.09, 0.38, 0.46)", "least_direct_gap_eV": 1.18, "least_direct_gap_at": "near k = (0, 0.14, 0)"}, "ground_state": {"method": "r²SCAN", "program": "dft", "energy_above_hull_meV_per_atom": 25, "band_gap_eV": 0.63, "magnetic_order": "ferromagnetic", "kind_of_order_is_decided_in_this_method": false}, "notes_on_the_results": {"notes": ["Both edges belong to the majority spin.", "The remaining notes are on the crystal's structure and ground state.", "The magnetic order is undecided, since the lowest states are too close to rank with confidence.", "The gap depends on the order: in r²SCAN and on the same k-points, another state, with opposed spins and no net moment, has a gap that is 0.28 eV wider."]}, "run_times": {"this_property": ["HSE06 single point with band energies, 2 runs (14 atoms, 36 k-points, bands at 8 k-points, spin-polarised): 90 s to 3.3 min each on 16 vCPUs (Intel Xeon).", "PBEsol+U single point, 6 runs (14 atoms, 10 k-points, spin-polarised): 11 to 41 s each on 4 vCPUs, summing to 2.0 min.", "PBEsol+U search for the lowest filling of the orbitals (14 atoms, 10 k-points, spin-polarised, light settings): 37 s on 4 vCPUs (Intel Xeon Platinum 8488C).", "Together these used 87 vCPU-minutes."]}}